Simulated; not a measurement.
{"formula": "Ag3(O2)F2", "space_group": "C2/m", "property": "Bader charges", "method": {"name": "r²SCAN, with Bader's analysis of the density", "program": "our DFT code", "known_error": "In our tests on over 100 crystals, our DFT code's and VASP's mean charges of an element differed by 0.01 e in the median, and by about 0.3 e at most, in perchlorates, where our DFT code's match a calculation with all the electrons."}, "notes": ["Sites are numbered by element in the order of the structure's list, and are given only where an element's atoms differ by 0.05 e or more.", "A Bader charge is not an oxidation state: in a salt it's usually smaller, and in an alloy it also counts how the atoms share the space.", "Our own script averages the atoms' charges, and gives any maximum of the density on a bond between two like atoms of a non-metal or metalloid to those atoms.", "Electrons between the atoms, as in an electride, count as an atom's unless the density has a maximum there.", "The remaining notes are on the crystal's structure and ground state.", "r²SCAN can give a metal moments that are too large, or that the real one lacks, and can choose the wrong order."], "caution": "The crystal's structure or ground state is in some doubt; see the notes after the results.", "structure": {"cell": {"a": 7.188, "b": 3.668, "c": 7.206, "beta": 92.64}, "sites": [["Ag", "2a", 0, 0, 0], ["Ag", "4i", 0.3286, 0, 0.709], ["O", "4i", 0.0866, 0, 0.466], ["F", "4i", 0.3396, 0, 0.1485]], "relaxed_in": "r²SCAN", "starting_structure": "a calculated one from the Alexandria database"}, "values": {"mean_charges_e": {"Ag": 0.77, "O": -0.42, "F": -0.74}, "charges_of_unlike_sites_e": {"Ag1": 0.71, "Ag2": 0.81}, "mean_basin_volumes_Å3": {"Ag": 16.6, "O": 10.8, "F": 11.7}}, "ground_state": {"method": "r²SCAN", "program": "our DFT code", "energy_above_hull_meV_per_atom": 104, "magnetic_order": "ferromagnetic", "kind_of_order_is_decided_in_this_method": false}, "notes_on_the_results": {"notes": ["The remaining notes are on the crystal's structure and ground state.", "The magnetic order is undecided, since the lowest states are too close to rank with confidence.", "The crystal's O₂ or O₃ groups have unpaired electrons, which r²SCAN spreads into a band. The superoxides of K, Rb and Cs are really insulators (Kováčik et al., 2012, arXiv:1206.1423), and this crystal may well be one too."]}, "run_times": {"this_property": ["Our DFT code, r²SCAN single point with Bader charges (7 atoms, 1,080 k-points, spin-polarised): 32 s on 16 vCPUs (AMD EPYC)."]}}